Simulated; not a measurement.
{"material": "amorphous Si₅₀La₃₃B₁₇ oxide", "nominal_atomic_percent": {"B": 6.18, "La": 12.0, "O": 63.64, "Si": 18.18}, "how_its_cells_were_made": "The learned potential PET-MAD-S 1.6 cooled 6 melts of about 99 atoms (starting temperature 4200 to 4500 K) at 120 K/ps, with its pressure corrected to DFT's, to 45% of their starting temperature, and then to 300 K in a few ps. VASP, in r²SCAN+rVV10 without spin, then relaxed each glass's atoms and volume at 0 K. Springs kept the hot anions from pairing. So fast a quench leaves more disorder than a real glass has, and the composition may really crystallise or unmix.", "caution": "Some of these results are doubtful; see the notes after them.", "cells": 6, "density": {"method": "The volume that VASP's r²SCAN+rVV10 gave after the learned potential's quench.", "known_error": "It was 4% from the measured density (root mean square) in 45 oxide glasses and dense films.", "g_per_cm3": 3.86}, "thermal_conductivity": {"method": "Calculated by the harmonic theory of Allen and Feldman, in r²SCAN+rVV10 without spin, by our plane-wave PAW DFT code. That relaxed each cell's atoms again at its volume, to 0.003 eV/Å, and found its force constants by perturbation theory, at 500 eV and Γ. They were interpolated to 4×4×4 wavevectors, with the long-ranged forces of the Born charges. A mode's diffusivity sums its couplings to the others by the heat flux, and we gave that sum's delta function a Gaussian's standard deviation of 1.3 to 1.4 meV, which is four spacings of the lower half of the modes. The modes have Bose–Einstein statistics, and the structure is frozen at every temperature. Anharmonicity, the long free paths of sound waves, any electrons' heat and a film's interfaces are left out.", "known_error": "It usually reads low, and it failed its check on films. For about 55 bulk oxide glasses at room temperature, it gave a median 0.8 of the measured value, and 0.65 to 1.1 for eight in ten. About a quarter of those were measured as diffusivities, which we multiplied by our own heat capacities. For 19 oxide and nitride films the median was 0.8 too, but that range was 0.5 to 1.6, and it predicted the changes between one laboratory's films no better than assuming none. In–Zn and In–Ga–Zn oxides read 0.45 to 0.75, and no oxide of Hf or Zr could be checked. Other temperatures are nearly unchecked, and the cold values can be much lower still, as Si₃N₄'s was at 100 K.", "numerical_tests": "In tests on three to fourteen oxide cells each, other k-points, a higher cutoff or HSE06 moved the value at 300 K by under 2%. Twice the atoms moved Al₂O₃'s by 2%, and SiO₂'s by −1 ± 8%. VASP's force constants, with our own sum, agreed within 3% in two cells.", "cautions": ["Some of these results are doubtful; see the notes after them."], "at_300_k_w_per_m_k": 0.588, "its_standard_error_over_the_cells": 0.01, "by_cell_at_300_k_w_per_m_k": {"1": 0.641, "2": 0.59, "3": 0.576, "4": 0.592, "5": 0.569, "6": 0.561}, "thermal_diffusivity_at_300_k_mm2_per_s": 0.306, "by_temperature_w_per_m_k": {"100 K": 0.34, "150 K": 0.439, "200 K": 0.505, "250 K": 0.553, "300 K": 0.588, "400 K": 0.637, "500 K": 0.668, "600 K": 0.688}, "notes_on_the_results": {"cautions": ["In cells 4 and 5, some interpolated modes away from Γ are imaginary, and are left out."]}}, "minimum_thermal_conductivity": {"method": "Cahill and Pohl's formula, for comparison, with the speeds of sound from Voigt's averages of VASP's r²SCAN+rVV10 elastic constants. For those a learned potential proposed how the ions follow a strain.", "known_error": "For about 75 oxides and nitrides, the value at 300 K was a median 1.0 times the measured one, and 0.7 to 1.6 for eight in ten. Such cells' Young's moduli average about a fifth under the measured ones, so the speeds are probably a tenth low.", "longitudinal_and_transverse_speeds_km_per_s": [4.73, 2.53], "at_300_k_w_per_m_k": 0.85, "at_high_temperature_w_per_m_k": 0.94}, "thermodynamics": {"method": "Our harmonic sums over the same r²SCAN+rVV10 modes of our DFT code, at constant volume.", "known_error": "They weren't checked against measurements. They leave out anharmonicity, expansion, the glass transition and the configurational entropy.", "heat_capacity_j_per_g_k": {"100 K": 0.215, "150 K": 0.31, "200 K": 0.386, "250 K": 0.447, "300 K": 0.498, "400 K": 0.573, "500 K": 0.624, "600 K": 0.658}, "vibrational_entropy_at_300_k_j_per_k_and_mole_of_atoms": 17.7, "zero_point_energy_mev_per_atom": 91.7}, "vibrations": {"method": "Our sums over the same harmonic r²SCAN+rVV10 modes and Allen–Feldman diffusivities of our DFT code, with the cells pooled. A participation ratio is 1 where all atoms share a mode's energy equally.", "known_error": "They weren't checked against measurements. In four cells of various glasses, VASP's wavenumbers agreed within about 5 cm⁻¹ (root mean square). So small a cell describes the lowest band poorly, and overstates a localised mode's participation ratio.", "columns": ["per cent of the modes", "their mean diffusivity in mm²/s", "per cent of the conductivity at 300 K", "their mean participation ratio at Γ", "per cent of the infrared intensity at Γ, by the Born charges of every cell"], "by_wavenumber_per_cm": {"0 to 100": [9.5, 0.59, 27.9, 0.22, 1.0], "100 to 200": [16.4, 0.367, 29.0, 0.35, 5.0], "200 to 300": [13.4, 0.267, 16.1, 0.39, 6.4], "300 to 400": [10.9, 0.244, 10.7, 0.35, 5.5], "400 to 500": [10.0, 0.243, 8.4, 0.37, 7.5], "500 to 600": [7.0, 0.168, 3.5, 0.28, 4.5], "600 to 700": [4.5, 0.084, 0.9, 0.18, 2.7], "700 to 800": [4.8, 0.092, 0.9, 0.17, 3.5], "800 to 900": [3.6, 0.058, 0.3, 0.1, 6.2], "900 to 1000": [7.5, 0.13, 1.1, 0.14, 21.0], "1000 to 1100": [6.3, 0.19, 1.0, 0.15, 15.4], "1100 to 1200": [2.6, 0.152, 0.3, 0.08, 7.6], "1200 to 1300": [1.2, 0.07, 0.0, 0.04, 3.8], "1300 to 1400": [1.2, 0.088, 0.0, 0.03, 5.2], "1400 to 1500": [0.9, 0.081, 0.0, 0.03, 4.2], "1900 to 2000": [0.1, 0.049, 0.0, 0.02, 0.4]}}, "dielectric_response": {"method": "Perturbation theory in r²SCAN+rVV10 by our DFT code, on a shifted 2×2×2 mesh, with the ions' part from the harmonic modes at Γ. One soft mode can dominate that part in a cell, so these are medians over every cell.", "known_error": "These weren't themselves checked against measurements. In 356 oxide cells both constants were a median 2% above those of a method in VASP, whose static constant erred by about 25% against measured oxides. That one was 1.6 to 1.8 times too high for five of nine films with much La or Zr, and only 0.4 to 0.6 of the four highest measured constants, those of Nb₂O₅, SrTa₂O₆, LaLuO₃ and a bismuth borate.", "electronic_dielectric_constant": 2.89, "static_dielectric_constant": 10.4, "mean_born_charges_e": {"B": 2.24, "La": 3.99, "O": -1.89, "Si": 3.24}}, "notes_on_the_results": {"caution": ["In these cells, as last relaxed in r²SCAN+rVV10 by our DFT code, boron has only two neighbours within 2 Å at 1 of 37 sites. The learned potential's fast quench often leaves such atoms, which a real glass needn't have. In r²SCAN+rVV10, cells with them typically have a harmonic mode at 1,800 to 2,100 cm⁻¹, which cells without them lack."]}, "run_times": ["r²SCAN+rVV10 relaxation, perturbation theory with a field and Allen–Feldman sums in our DFT code, 6 runs (99 atoms): 416 to 793 s each on 16 vCPUs (AMD EPYC, Intel Xeon)."]}